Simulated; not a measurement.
{"formula": "Mn3Ni4Zn", "space_group": "R-3m", "property": "orbital make-up of the electronic states", "method": {"name": "r²SCAN, with Löwdin's projections of the states", "program": "our DFT code", "known_error": "In our tests on 61 crystals, our DFT code and VASP agreed within 0.05 eV on a centre and 1 point on a share nine times in ten, but another choice of orbitals often changes a share by 10 to 60% of itself, and typically moves a centre by 0.1 eV, or by 0.3 for an early metal's d and 0.7 for a metal's p."}, "notes": ["Our DFT code projects the states on free atoms' orbitals, made orthogonal by Löwdin's method, and our own script averages over energy, so counts and shares are approximate.", "A shell's centre is the mean energy of the middle 80% of its filled states, over all its element's atoms, and its marks are the means around their 10% and 90% points. Its count includes its share of the bonds, so a formally empty shell has one too.", "In our tests against measurement (in arXiv:1505.05245 and arXiv:2007.11150), r²SCAN put the d states of Zn and Cd 1.6 to 3.2 eV too high.", "Energies are from the Fermi level, and states are counted down to −12 eV, or −17 for Zn 3d. A shell may have gaps between its marks, so its centre is a mean and needn't be a level. Weight in a distant band can pull a mark far out, and the centre too.", "Densities of states are of both spins, and are converged to about 5%, except beside narrow peaks and in dips. Those at the Fermi level are averaged over about 0.1 eV, so beside a steep edge they take in its tail.", "The rest of the states lies in shells that aren't named, such as most elements' outer s, or in no orbital, as between the atoms. Most metals' empty p shells aren't projected on, so their neighbours' counts and shares take in part of that weight.", "The remaining notes are on the crystal's structure and ground state.", "r²SCAN can give a metal moments that are too large, or that the real one lacks, and can choose the wrong order.", "r²SCAN's large moments on Mn made several metals' volumes over 5% too large in our tests."], "values": {"filled_shells": {"Mn 3d": {"electrons_per_atom": 5.7, "centre_eV": -2.97, "lower_mark_eV": -4.9, "upper_mark_eV": -1.4}, "Ni 3d": {"electrons_per_atom": 8.8, "centre_eV": -2.72, "lower_mark_eV": -4.4, "upper_mark_eV": -1.6}, "Zn 3d": {"electrons_per_atom": 10.0, "centre_eV": -7.48, "lower_mark_eV": -7.6, "upper_mark_eV": -6.9}}, "states_at_the_fermi_level_per_eV_per_atom": 0.35, "mean_states_per_eV_per_atom_in_ranges_from_the_fermi_level": {"−1.5 to 0 eV": 0.48, "−0.3 to 0 eV": 0.23, "0 to 0.3 eV": 0.6, "0 to 1.5 eV": 0.63}, "shares_at_the_fermi_level_percent": {"Ni 3d": 54, "Mn 3d": 15, "the rest": 30}, "states_at_the_fermi_level_per_eV_per_atom_of_its_element": {"Mn 3d": 0.14, "Ni 3d": 0.38, "Zn 3d": 0.005}}, "structure": {"cell": {"a": 4.097, "c": 20.12}, "sites": [["Mn", "3a", 0, 0, 0], ["Mn", "6c", 0, 0, 0.2485], ["Ni", "6c", 0, 0, 0.124], ["Ni", "6c", 0, 0, 0.3742], ["Zn", "3b", 0, 0, 0.5]], "relaxed_in": "r²SCAN", "starting_structure": "a calculated one from the Alexandria database"}, "ground_state": {"method": "r²SCAN", "program": "our DFT code", "energy_above_hull_meV_per_atom": 4, "magnetic_order": "ferromagnetic"}, "notes_on_the_results": {"notes": ["Within 1.5 eV of the Fermi level the density of states, per eV and atom and averaged over about 0.1 eV, is highest (1.12) at −1.45 eV. Within 1.5 eV of the Fermi level it is lowest (0.17) at −0.35 eV."]}, "run_times": {"this_property": ["Our DFT code, r²SCAN single point with density of states (8 atoms, 10×10×10 k-mesh, 19×19×19 k-mesh for the density of states, spin-polarised): 1.9 min on 16 vCPUs (Intel Xeon)."]}}